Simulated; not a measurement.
{"formula": "Nb2NiPt9", "space_group": "P4/mmm", "property": "magnetic ground state among collinear orders", "method": {"name": "r²SCAN", "program": "dft", "known_error": "On metals of V to Ni other than oxides and halides in our tests, it told rightly whether a magnet has a net moment or is an antiferromagnet in 82 of 96, made strong magnets' net moments 14% too large on average, and gave moments to 13 of 22 that have no magnetic order. Its competing phases and elements may have used any of our builds. Put on one zero, their energies agreed within 0.13 meV per atom in nine of ten, but about one magnetic run in fifty ended in another state."}, "notes": ["The moments are spins alone, and a site's is that within a sphere whose radius is about 0.4 of its atom's shortest bond.", "The values with spin–orbit coupling rest on a further run, with no atom moved and the spins started along c. All the others leave it out.", "Plain r²SCAN's moments in the antiferromagnetic metals that we tested were about right where the measured ones are large, but 1 to 2 μB too high where those are about 2 μB or less. Plain r²SCAN also gives moments, small or large, to many metals that have no magnetic order."], "caution": "Some of these results are doubtful; see the notes after them.", "structure": {"cell": {"a": 3.948, "c": 11.748}, "sites": [["Nb", "2g", 0, 0, 0.3228], ["Ni", "1a", 0, 0, 0], ["Pt", "1c", 0.5, 0.5, 0], ["Pt", "2e", 0, 0.5, 0.5], ["Pt", "2h", 0.5, 0.5, 0.3342], ["Pt", "4i", 0, 0.5, 0.1663]], "relaxed_in": "r²SCAN", "starting_structure": "a calculated one from the Alexandria database"}, "values": {"magnetic_order": "antiferromagnetic", "kind_of_order_is_decided_in_this_method": true, "net_moment_μB_per_formula_unit": 0.0, "site_moments_μB": {"Ni": [1.08, -1.08]}, "with_spin_orbit": {"sizes_of_spin_moments_μB": {"Ni": 1.07}}, "without_it_on_the_same_k_points": {"sizes_of_spin_moments_μB": {"Ni": 1.07}}, "list_of_orders": [{"order": "the ground state's order (spins opposed in half of the Ni–Ni pairs at 3.95 Å and none at 11.71 Å)", "energy_meV_per_magnetic_atom": -32}, {"order": "spins opposed in half of the Ni–Ni pairs at 3.95 Å and all at 11.71 Å", "energy_meV_per_magnetic_atom": -31}, {"order": "spins opposed in all of the Ni–Ni pairs at 3.95 Å and none at 11.71 Å", "energy_meV_per_magnetic_atom": -2.6}, {"order": "spins opposed in all of the Ni–Ni pairs at 3.95 Å and all at 11.71 Å", "energy_meV_per_magnetic_atom": -2.2}, {"order": "parallel spins", "energy_meV_per_magnetic_atom": 0}]}, "ground_state": {"method": "r²SCAN", "program": "dft", "energy_above_hull_meV_per_atom": 12}, "notes_on_the_results": {"notes": ["By their coarse meshes of k-points, the list's energies can be several meV off.", "Spins are opposed in half of the Ni–Ni pairs at 3.95 Å and in all at 5.58 Å. The spins form alternating (100) layers, 3.9 Å apart.", "This is the lowest state found from seven collinear starts. The list's distances and energies, per Ni, are from rougher runs with fewer k-points, on the structure relaxed from parallel spins. With the two compared states relaxed and with the full k-points, this state lies 33 meV per Ni below parallel spins. The list leaves out further states, from 0.0 up."]}}